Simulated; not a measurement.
{"formula": "C3H9ClN4O7", "space_group": "P-1", "property": "Bader charges", "method": {"name": "r²SCAN+rVV10, with Bader's analysis of the density", "program": "our DFT code", "known_error": "In our tests on over 100 crystals, our DFT code's and VASP's mean charges of an element differed by 0.01 e in the median, and by about 0.3 e at most, in perchlorates, where our DFT code's match a calculation with all the electrons."}, "notes": ["Sites are numbered by element in the order of the structure's list, and are given only where an element's atoms differ by 0.05 e or more.", "A Bader charge is not an oxidation state: in a salt it's usually smaller, and in an alloy it also counts how the atoms share the space.", "Our own script averages the atoms' charges, and gives any maximum of the density on a bond between two like atoms of a non-metal or metalloid to those atoms.", "The remaining notes are on the crystal's structure and ground state.", "In a crystal of molecules, the gap in r²SCAN+rVV10 was typically 35 to 45% narrower than by G₀W₀ in our tests."], "structure": {"cell": {"a": 6.663, "b": 7.787, "c": 9.886, "alpha": 89.37, "beta": 99.66, "gamma": 114.94}, "sites": [["C", "2i", 0.1588, 0.3483, 0.2626], ["C", "2i", 0.2094, 0.5395, 0.1995], ["C", "2i", 0.3217, 0.7108, 0.2993], ["H", "2i", 0.0251, 0.2014, 0.0709], ["H", "2i", 0.0652, 0.935, 0.8033], ["H", "2i", 0.0522, 0.5439, 0.1494], ["H", "2i", 0.1014, 0.3413, 0.3604], ["H", "2i", 0.17, 0.7744, 0.8481], ["H", "2i", 0.3044, 0.3161, 0.2769], ["H", "2i", 0.3149, 0.5602, 0.1216], ["H", "2i", 0.3187, 0.5483, 0.8506], ["H", "2i", 0.4963, 0.7356, 0.9257], ["O", "2i", 0.0011, 0.6204, 0.3947], ["O", "2i", 0.2672, 0.9902, 0.2969], ["O", "2i", 0.2974, 0.0753, 0.6366], ["O", "2i", 0.3215, 0.7456, 0.5359], ["O", "2i", 0.357, 0.9051, 0.1157], ["O", "2i", 0.3678, 0.6854, 0.8504], ["O", "2i", 0.4001, 0.3738, 0.5989], ["N", "2i", 0.026, 0.8004, 0.835], ["N", "2i", 0.2046, 0.6902, 0.4236], ["N", "2i", 0.3146, 0.8873, 0.2309], ["N", "2i", 0.4327, 0.2397, 0.6407], ["Cl", "2i", 0.2166, 0.2536, 0.911]], "relaxed_in": "r²SCAN+rVV10", "starting_structure": "a measured one from the Crystallography Open Database"}, "values": {"mean_charges_e": {"C": 0.32, "H": 0.35, "O": -0.54, "N": 0.1, "Cl": -0.76}, "charges_of_unlike_sites_e": {"C1": 0.31, "C2": 0.01, "C3": 0.66, "H1": 0.49, "H2": 0.48, "H3": 0.09, "H4": 0.09, "H5": 0.53, "H6": 0.12, "H7": 0.12, "H8": 0.6, "H9": 0.6, "O1": -0.42, "O2": -0.42, "O3": -0.44, "O4": -0.4, "O5": -0.44, "O6": -1.22, "O7": -0.41, "N1": -1.15, "N2": 0.51, "N3": 0.53, "N4": 0.52}, "mean_basin_volumes_Å3": {"C": 7.0, "H": 3.7, "O": 15.6, "N": 7.8, "Cl": 31.3}}, "ground_state": {"method": "r²SCAN+rVV10", "program": "our DFT code", "energy_above_hull_meV_per_atom": 550, "magnetic_order": "none"}, "run_times": {"this_property": ["Our DFT code, r²SCAN+rVV10 single point with Bader charges (48 atoms, 90 k-points): 27 s on 16 vCPUs (AMD EPYC)."]}}